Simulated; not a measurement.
{"material": "amorphous Ca₀.₈Hf₀.₂O₁.₂ on SiGe₃", "family": "amorphous insulators on silicon, germanium and other cubic channels", "design": {"channel": "SiGe3", "host": "Ca", "guest": "Hf", "share": 0.2, "nitrogen": 0}, "what": "one periodic stack of partly crystallised Ca₀.₈Hf₀.₂O₁.₂ and SiGe₃(001), with two interfaces", "formula": "Ca48Hf12Ge64O88Si24", "method": "A stack is periodic, with two abrupt interfaces on SiGe₃(001), and has no native oxide, interlayer, hydrogen or fixed charge. The insulator has just enough extra anions to take the electrons of the faces' cut bonds. The channel is an unstrained, ordered cell of eight atoms, and not a random alloy. The insulator was melted and quenched between the faces by the learned potential PET-MAD, with every mass set to 25 u, under restraints that keep the channel whole, its back bonds free of anions, the anions apart and the film unpolarised. Then r²SCAN relaxed it for up to about eight steps at one k-point, with the channel's inner planes held, and lined up the two sides by the potentials at their atoms. The insulator's edges are medians over 6 cells of the glass alone, which PET-MAD quenched and r²SCAN relaxed. They are from PBE0 with 1/ε∞ of exact exchange, in one snapshot of PET-MAD's zero-point and 300 K vibrations. The channel's edges are HSE06's at r²SCAN's lattice, with the valence edge raised as spin–orbit coupling raises r²SCAN's. The code is our DFT code, but for the channel's lattice and spin–orbit shift and the glass's ε∞, which are VASP's.", "check_against_measurements": {"summary": "This method failed its check, against internal photoemission from one group on 12 channels and photoemission from seven groups on silicon. Between channels, a change in the insulator's conduction edge over the channel's valence edge was 0.68 eV off (root mean square), where 0.5 was allowed and predicting no change gives 0.70. A change of insulator was 0.69 eV off for electrons, against 0.64, and 0.87 for holes, against 0.92. Without silica, both were about twice as far off as predicting no change. Against internal photoemission, the conduction edges of insulators other than silica lay 0.5 eV too low on silicon, on average, and 0.5 eV too high on germanium. Barriers for holes were 0.7 eV too high on average, and Al₂O₃'s and HfO₂'s on silicon 0.9 to 2.3 eV too high. Nine of the alloy channels weren't compared, SiGe among them. The channel's gap, which the barrier for electrons subtracts, is unchecked, as are the density, the permittivity and the bonds.", "properties": {}}, "caveats": ["The potential feels no long-range field, and it sets where the ions near the interface end up, and so the interface's dipole. Melting eight pairs again in r²SCAN moved their mean barriers by up to 0.7 eV, and the standard errors leave that out.", "A stack has a gap if r²SCAN gives it over 0.3 eV at its one k-point. The others are averaged in, and the mean is unsound if they are the majority.", "By our own rule, a cell is partly crystallised if its cations' strongest Bragg peak is over half a perfect crystal's. Glassy ones have 0.15 to 0.4 of it, and some lie between.", "The hybrid's gaps of these glasses can miss those of real films by about 2 eV either way. Silica's is 9.9 eV against a measured 8.9 (Afanas'ev and Stesmans, 2000)."], "this_stack": {"electron_barrier_ev": 2.538, "hole_barrier_ev": 1.869, "r2scan_gap_at_one_k_point_ev": 1.117}, "mean_of_all_stacks": {"electron_barrier_ev": 2.04, "hole_barrier_ev": 2.367, "percent_with_a_gap": 100.0}, "partly_crystallised": true, "strongest_bragg_peak_of_the_cations": 0.504, "mean_atom_of_the_channel_faces": {"bonds_to_insulator_anions": 2.0, "bonds_to_insulator_cations": 0.0, "bonds_along_the_face": 0.0, "share_with_under_four_bonds": 0.0}, "largest_force_left_ev_angstrom": 0.48, "quench_ps": 13.8, "structure_from_learned_potential": {"lattice_angstrom": [[11.229, 0.0, 0.0], [0.0, 11.229, 0.0], [0.0, 0.0, 35.498]], "sites_fractional": [["Ge", 0.9865, 0.9853, 0.3933], ["Ge", 0.2689, 0.2699, 0.3913], ["Ge", 0.0228, 0.512, 0.3913], ["Ge", 0.2199, 0.7428, 0.3992], ["Ge", 0.5098, 0.0139, 0.3979], ["Ge", 0.7201, 0.2245, 0.3973], ["Ge", 0.4957, 0.4896, 0.3933], ["Ge", 0.7812, 0.7709, 0.4017], ["Ge", 0.3771, 0.1201, 0.3548], ["Ge", 0.3722, 0.6352, 0.3589], ["Ge", 0.8655, 0.1208, 0.3562], ["Ge", 0.874, 0.6277, 0.3563], ["Si", 0.1313, 0.3783, 0.352], ["Si", 0.1226, 0.8747, 0.3545], ["Si", 0.6283, 0.3722, 0.3547], ["Si", 0.6327, 0.8771, 0.3605], ["Si", 0.2481, 0.9979, 0.3171], ["Si", 0.255, 0.5053, 0.3167], ["Si", 0.7458, 0.9964, 0.3173], ["Si", 0.7506, 0.4997, 0.3175], ["Ge", 0.9978, 0.2494, 0.3176], ["Ge", 0.9997, 0.75, 0.316], ["Ge", 0.501, 0.2505, 0.316], ["Ge", 0.505, 0.7559, 0.3194], ["Ge", 0.1264, 0.1236, 0.2768], ["Ge", 0.3736, 0.3764, 0.2768], ["Ge", 0.1264, 0.6236, 0.2768], ["Ge", 0.3736, 0.8764, 0.2768], ["Ge", 0.6264, 0.1236, 0.2768], ["Ge", 0.8736, 0.3764, 0.2768], ["Ge", 0.6264, 0.6236, 0.2768], ["Ge", 0.8736, 0.8764, 0.2768], ["Ge", 0.0014, 0.9986, 0.2364], ["Ge", 0.2486, 0.2514, 0.2364], ["Ge", 0.0014, 0.4986, 0.2364], ["Ge", 0.2486, 0.7514, 0.2364], ["Ge", 0.5014, 0.9986, 0.2364], ["Ge", 0.7486, 0.2514, 0.2364], ["Ge", 0.5014, 0.4986, 0.2364], ["Ge", 0.7486, 0.7514, 0.2364], ["Ge", 0.3736, 0.1236, 0.1968], ["Ge", 0.3736, 0.6236, 0.1968], ["Ge", 0.8736, 0.1236, 0.1968], ["Ge", 0.8736, 0.6236, 0.1968], ["Si", 0.1264, 0.3764, 0.1968], ["Si", 0.1264, 0.8764, 0.1968], ["Si", 0.6264, 0.3764, 0.1968], ["Si", 0.6264, 0.8764, 0.1968], ["Si", 0.2486, 0.9986, 0.1582], ["Si", 0.2486, 0.4986, 0.1582], ["Si", 0.7486, 0.9986, 0.1582], ["Si", 0.7486, 0.4986, 0.1582], ["Ge", 0.0014, 0.2514, 0.1582], ["Ge", 0.0014, 0.7514, 0.1582], ["Ge", 0.5014, 0.2514, 0.1582], ["Ge", 0.5014, 0.7514, 0.1582], ["Ge", 0.1264, 0.1236, 0.1186], ["Ge", 0.3736, 0.3764, 0.1186], ["Ge", 0.1264, 0.6236, 0.1186], ["Ge", 0.3736, 0.8764, 0.1186], ["Ge", 0.6264, 0.1236, 0.1186], ["Ge", 0.8736, 0.3764, 0.1186], ["Ge", 0.6264, 0.6236, 0.1186], ["Ge", 0.8736, 0.8764, 0.1186], ["Ge", 0.0012, 0.9957, 0.0772], ["Ge", 0.2531, 0.2503, 0.0784], ["Ge", 0.0009, 0.4981, 0.0771], ["Ge", 0.2534, 0.75, 0.0764], ["Ge", 0.5021, 0.9941, 0.0775], ["Ge", 0.7515, 0.2556, 0.0778], ["Ge", 0.5047, 0.495, 0.078], ["Ge", 0.7506, 0.753, 0.076], ["Ge", 0.3728, 0.1175, 0.0392], ["Ge", 0.3788, 0.6134, 0.0377], ["Ge", 0.8708, 0.1234, 0.0391], ["Ge", 0.875, 0.6229, 0.036], ["Si", 0.1367, 0.3796, 0.0394], ["Si", 0.1323, 0.8792, 0.0366], ["Si", 0.639, 0.3874, 0.0372], ["Si", 0.63, 0.8811, 0.0354], ["Si", 0.2299, 0.0236, 0.9978], ["Si", 0.2381, 0.5123, 0.9973], ["Si", 0.7291, 0.0318, 0.9979], ["Si", 0.7406, 0.5241, 0.9927], ["Ge", 0.024, 0.2345, 0.0048], ["Ge", 0.0248, 0.732, 0.9989], ["Ge", 0.5209, 0.2378, 0.0064], ["Ge", 0.5193, 0.7279, 0.9995], ["Hf", 0.8432, 0.0858, 0.7432], ["Ca", 0.3927, 0.8967, 0.9152], ["O", 0.8699, 0.21, 0.7841], ["Ca", 0.5911, 0.0952, 0.8016], ["O", 0.7532, 0.6963, 0.4436], ["O", 0.2345, 0.8002, 0.4449], ["O", 0.7375, 0.7398, 0.878], ["O", 0.8229, 0.9145, 0.7511], ["Hf", 0.1088, 0.3018, 0.5269], ["O", 0.4539, 0.3402, 0.5005], ["Hf", 0.3899, 0.3625, 0.9197], ["Ca", 0.8915, 0.5583, 0.8345], ["Ca", 0.4238, 0.801, 0.4743], ["O", 0.4497, 0.7485, 0.9563], ["O", 0.0071, 0.7297, 0.6195], ["O", 0.4841, 0.4912, 0.8932], ["O", 0.0499, 0.4451, 0.81], ["O", 0.8956, 0.2636, 0.6177], ["O", 0.7395, 0.9235, 0.6286], ["O", 0.8903, 0.8788, 0.4156], ["Ca", 0.8531, 0.879, 0.684], ["Ca", 0.3754, 0.6974, 0.5531], ["Ca", 0.4484, 0.2926, 0.5672], ["Ca", 0.3572, 0.1668, 0.8501], ["O", 0.5905, 0.9215, 0.9112], ["O", 0.6516, 0.6347, 0.9776], ["O", 0.8691, 0.0817, 0.6881], ["O", 0.4924, 0.8728, 0.7162], ["Ca", 0.9061, 0.3896, 0.667], ["Ca", 0.1213, 0.5985, 0.9224], ["O", 0.0951, 0.257, 0.6929], ["Hf", 0.8981, 0.5771, 0.7367], ["Ca", 0.6417, 0.492, 0.5969], ["O", 0.7171, 0.5767, 0.7434], ["Hf", 0.3359, 0.4056, 0.4669], ["O", 0.1671, 0.0393, 0.6203], ["Ca", 0.2391, 0.4577, 0.5965], ["Ca", 0.0894, 0.2338, 0.6227], ["Ca", 0.2477, 0.0597, 0.5567], ["Ca", 0.6191, 0.3671, 0.8635], ["O", 0.251, 0.2851, 0.894], ["O", 0.6955, 0.4254, 0.6607], ["Hf", 0.0169, 0.6168, 0.571], ["Hf", 0.9013, 0.3591, 0.9185], ["O", 0.1295, 0.1253, 0.9869], ["O", 0.9888, 0.6785, 0.5203], ["O", 0.6274, 0.1314, 0.9847], ["Ca", 0.2326, 0.0337, 0.4592], ["Ca", 0.2246, 0.4026, 0.6896], ["Ca", 0.3857, 0.5958, 0.8468], ["Ca", 0.7821, 0.674, 0.512], ["Hf", 0.6321, 0.8714, 0.859], ["Ca", 0.9821, 0.248, 0.4518], ["O", 0.3606, 0.2985, 0.7317], ["O", 0.9537, 0.6695, 0.7822], ["O", 0.9871, 0.4904, 0.8908], ["O", 0.3484, 0.5239, 0.7895], ["Ca", 0.1613, 0.1144, 0.9143], ["O", 0.7924, 0.9891, 0.9601], ["O", 0.1361, 0.6153, 0.9888], ["Ca", 0.5378, 0.5391, 0.5069], ["Ca", 0.1404, 0.6309, 0.4805], ["O", 0.2419, 0.2437, 0.4393], ["O", 0.0449, 0.823, 0.6986], ["O", 0.2147, 0.2689, 0.5716], ["O", 0.1245, 0.6175, 0.4134], ["O", 0.1948, 0.6544, 0.5751], ["O", 0.2227, 0.8046, 0.7768], ["O", 0.3708, 0.392, 0.407], ["O", 0.2713, 0.4721, 0.9547], ["O", 0.5685, 0.8906, 0.8063], ["O", 0.2178, 0.5314, 0.8707], ["Ca", 0.7421, 0.1277, 0.6377], ["O", 0.8844, 0.6084, 0.6804], ["Ca", 0.4162, 0.6282, 0.6378], ["O", 0.2389, 0.2927, 0.8131], ["O", 0.6072, 0.1283, 0.4157], ["O", 0.7642, 0.271, 0.9002], ["O", 0.7739, 0.2782, 0.4406], ["O", 0.5321, 0.3117, 0.8073], ["Ca", 0.2371, 0.1252, 0.7513], ["O", 0.4137, 0.8146, 0.6074], ["O", 0.0497, 0.4431, 0.5638], ["O", 0.6163, 0.6535, 0.6335], ["Ca", 0.7239, 0.3547, 0.7709], ["O", 0.282, 0.0045, 0.8729], ["O", 0.7274, 0.4848, 0.5009], ["O", 0.0979, 0.4901, 0.6446], ["O", 0.3413, 0.3354, 0.6412], ["O", 0.1733, 0.4164, 0.4894], ["O", 0.5509, 0.5011, 0.4391], ["Hf", 0.0728, 0.6533, 0.6699], ["O", 0.8862, 0.4039, 0.734], ["Ca", 0.3566, 0.8987, 0.8148], ["O", 0.0383, 0.0672, 0.7508], ["O", 0.4278, 0.0987, 0.5789], ["Ca", 0.5079, 0.3356, 0.677], ["Ca", 0.6447, 0.8021, 0.751], ["Ca", 0.5672, 0.8627, 0.6554], ["Ca", 0.1592, 0.6083, 0.78], ["Ca", 0.4903, 0.0683, 0.7203], ["O", 0.9382, 0.2749, 0.5141], ["O", 0.0548, 0.0676, 0.4286], ["O", 0.2745, 0.9859, 0.9571], ["O", 0.5633, 0.7333, 0.5212], ["O", 0.492, 0.2382, 0.8934], ["O", 0.2865, 0.0293, 0.7009], ["O", 0.0122, 0.2581, 0.8793], ["O", 0.1607, 0.1447, 0.5064], ["Ca", 0.2051, 0.8318, 0.6144], ["Ca", 0.8505, 0.2016, 0.8445], ["O", 0.7043, 0.0429, 0.854], ["O", 0.9623, 0.442, 0.4304], ["O", 0.6499, 0.3195, 0.5624], ["Hf", 0.6569, 0.5836, 0.6862], ["O", 0.7009, 0.7612, 0.6921], ["Ca", 0.0284, 0.3017, 0.7599], ["Ca", 0.8067, 0.814, 0.9338], ["Hf", 0.3794, 0.3551, 0.7834], ["O", 0.3916, 0.0861, 0.7903], ["O", 0.776, 0.4056, 0.8298], ["O", 0.6699, 0.1449, 0.7469], ["O", 0.2436, 0.7056, 0.6644], ["O", 0.4894, 0.5385, 0.6917], ["Ca", 0.5027, 0.9265, 0.5613], ["Ca", 0.8531, 0.3662, 0.564], ["Ca", 0.0852, 0.0483, 0.6852], ["O", 0.9883, 0.7511, 0.9508], ["O", 0.0885, 0.5611, 0.722], ["Ca", 0.7982, 0.7304, 0.6204], ["O", 0.8026, 0.4676, 0.956], ["Ca", 0.6474, 0.1124, 0.9155], ["O", 0.4302, 0.9661, 0.4369], ["Ca", 0.5687, 0.6597, 0.9139], ["Ca", 0.6701, 0.2916, 0.5004], ["Ca", 0.3566, 0.1202, 0.6396], ["O", 0.9892, 0.285, 0.9595], ["Ca", 0.2977, 0.8305, 0.7151], ["O", 0.4397, 0.515, 0.5791], ["Ca", 0.0257, 0.861, 0.7624], ["Hf", 0.1293, 0.3834, 0.8554], ["O", 0.4678, 0.7681, 0.8662], ["O", 0.3397, 0.892, 0.5246], ["Ca", 0.7637, 0.4906, 0.4407], ["O", 0.5454, 0.1359, 0.6642], ["O", 0.3469, 0.5789, 0.4826], ["O", 0.4512, 0.3063, 0.9684], ["O", 0.8296, 0.5854, 0.5774]]}, "structure_after_r2scan": {"lattice_angstrom": [[11.229, 0.0, 0.0], [0.0, 11.229, 0.0], [0.0, 0.0, 35.498]], "sites_fractional": [["Ge", 0.9871, 0.9862, 0.3925], ["Ge", 0.2687, 0.2748, 0.3909], ["Ge", 0.0217, 0.5099, 0.3896], ["Ge", 0.2152, 0.7429, 0.3968], ["Ge", 0.5104, 0.0149, 0.3978], ["Ge", 0.7214, 0.2253, 0.3971], ["Ge", 0.4909, 0.4881, 0.3906], ["Ge", 0.782, 0.7708, 0.4017], ["Ge", 0.3753, 0.1204, 0.3556], ["Ge", 0.3701, 0.6346, 0.3581], ["Ge", 0.8656, 0.1221, 0.356], ["Ge", 0.8716, 0.6267, 0.3557], ["Si", 0.1326, 0.3794, 0.3508], ["Si", 0.121, 0.877, 0.3533], ["Si", 0.6254, 0.3704, 0.3541], ["Si", 0.6325, 0.8772, 0.361], ["Si", 0.2485, 0.9987, 0.3163], ["Si", 0.2551, 0.5061, 0.3155], ["Si", 0.746, 0.9962, 0.317], ["Si", 0.7489, 0.4983, 0.3168], ["Ge", 0.9982, 0.2495, 0.3169], ["Ge", 0.9991, 0.7494, 0.3154], ["Ge", 0.4994, 0.2483, 0.3155], ["Ge", 0.5051, 0.7559, 0.3189], ["Ge", 0.1264, 0.1236, 0.2768], ["Ge", 0.3736, 0.3764, 0.2768], ["Ge", 0.1264, 0.6236, 0.2768], ["Ge", 0.3736, 0.8764, 0.2768], ["Ge", 0.6264, 0.1236, 0.2768], ["Ge", 0.8736, 0.3764, 0.2768], ["Ge", 0.6264, 0.6236, 0.2768], ["Ge", 0.8736, 0.8764, 0.2768], ["Ge", 0.0014, 0.9986, 0.2364], ["Ge", 0.2486, 0.2514, 0.2364], ["Ge", 0.0014, 0.4986, 0.2364], ["Ge", 0.2486, 0.7514, 0.2364], ["Ge", 0.5014, 0.9986, 0.2364], ["Ge", 0.7486, 0.2514, 0.2364], ["Ge", 0.5014, 0.4986, 0.2364], ["Ge", 0.7486, 0.7514, 0.2364], ["Ge", 0.3736, 0.1236, 0.1968], ["Ge", 0.3736, 0.6236, 0.1968], ["Ge", 0.8736, 0.1236, 0.1968], ["Ge", 0.8736, 0.6236, 0.1968], ["Si", 0.1264, 0.3764, 0.1968], ["Si", 0.1264, 0.8764, 0.1968], ["Si", 0.6264, 0.3764, 0.1968], ["Si", 0.6264, 0.8764, 0.1968], ["Si", 0.2486, 0.9986, 0.1582], ["Si", 0.2486, 0.4986, 0.1582], ["Si", 0.7486, 0.9986, 0.1582], ["Si", 0.7486, 0.4986, 0.1582], ["Ge", 0.0014, 0.2514, 0.1582], ["Ge", 0.0014, 0.7514, 0.1582], ["Ge", 0.5014, 0.2514, 0.1582], ["Ge", 0.5014, 0.7514, 0.1582], ["Ge", 0.1264, 0.1236, 0.1186], ["Ge", 0.3736, 0.3764, 0.1186], ["Ge", 0.1264, 0.6236, 0.1186], ["Ge", 0.3736, 0.8764, 0.1186], ["Ge", 0.6264, 0.1236, 0.1186], ["Ge", 0.8736, 0.3764, 0.1186], ["Ge", 0.6264, 0.6236, 0.1186], ["Ge", 0.8736, 0.8764, 0.1186], ["Ge", 0.9997, 0.9958, 0.0779], ["Ge", 0.2534, 0.2486, 0.079], ["Ge", 0.0009, 0.4984, 0.078], ["Ge", 0.2538, 0.7488, 0.0776], ["Ge", 0.4987, 0.9972, 0.078], ["Ge", 0.7511, 0.2539, 0.0779], ["Ge", 0.5054, 0.4942, 0.0787], ["Ge", 0.7509, 0.7521, 0.0772], ["Ge", 0.371, 0.1197, 0.0376], ["Ge", 0.3792, 0.6136, 0.0388], ["Ge", 0.8664, 0.1179, 0.0386], ["Ge", 0.8747, 0.6226, 0.0366], ["Si", 0.1332, 0.376, 0.0408], ["Si", 0.1317, 0.8777, 0.0385], ["Si", 0.6361, 0.3849, 0.0369], ["Si", 0.6275, 0.8805, 0.0378], ["Si", 0.2218, 0.0224, 0.9992], ["Si", 0.2374, 0.5085, 0.0006], ["Si", 0.7214, 0.0241, 0.9979], ["Si", 0.7376, 0.5242, 0.9944], ["Ge", 0.0173, 0.2341, 0.0067], ["Ge", 0.0293, 0.7309, 0.0001], ["Ge", 0.5173, 0.241, 0.0042], ["Ge", 0.5189, 0.7316, 0.0017], ["Hf", 0.8334, 0.0611, 0.7479], ["Ca", 0.355, 0.8761, 0.9153], ["O", 0.8328, 0.1994, 0.7858], ["Ca", 0.585, 0.0976, 0.8042], ["O", 0.7612, 0.6991, 0.4445], ["O", 0.2271, 0.8015, 0.4424], ["O", 0.7095, 0.7563, 0.8888], ["O", 0.8271, 0.8876, 0.7547], ["Hf", 0.0896, 0.3019, 0.5302], ["O", 0.4329, 0.3499, 0.5005], ["Hf", 0.3742, 0.3607, 0.9175], ["Ca", 0.9004, 0.549, 0.8376], ["Ca", 0.4116, 0.7975, 0.4722], ["O", 0.4565, 0.7597, 0.9581], ["O", 0.0026, 0.7189, 0.6204], ["O", 0.4783, 0.4875, 0.8929], ["O", 0.0498, 0.4321, 0.8147], ["O", 0.8991, 0.2464, 0.6263], ["O", 0.7412, 0.9133, 0.6336], ["O", 0.8937, 0.8767, 0.4138], ["Ca", 0.8473, 0.8552, 0.6886], ["Ca", 0.37, 0.6711, 0.5531], ["Ca", 0.4513, 0.2875, 0.5623], ["Ca", 0.3375, 0.1383, 0.8569], ["O", 0.5204, 0.9649, 0.9028], ["O", 0.6493, 0.6366, 0.9805], ["O", 0.8642, 0.0617, 0.6935], ["O", 0.4721, 0.8698, 0.7146], ["Ca", 0.9024, 0.3808, 0.6727], ["Ca", 0.1218, 0.5854, 0.9258], ["O", 0.0929, 0.2429, 0.7058], ["Hf", 0.8912, 0.5767, 0.7393], ["Ca", 0.6297, 0.4979, 0.5953], ["O", 0.711, 0.5625, 0.745], ["Hf", 0.3089, 0.402, 0.4678], ["O", 0.1627, 0.0316, 0.6216], ["Ca", 0.2287, 0.4466, 0.601], ["Ca", 0.0978, 0.2268, 0.6285], ["Ca", 0.2315, 0.0623, 0.5557], ["Ca", 0.6117, 0.3691, 0.8633], ["O", 0.2359, 0.2598, 0.9001], ["O", 0.6933, 0.4237, 0.6619], ["Hf", 0.0094, 0.6121, 0.5712], ["Hf", 0.8912, 0.3552, 0.92], ["O", 0.1207, 0.1235, 0.9889], ["O", 0.9836, 0.6743, 0.5204], ["O", 0.6243, 0.1285, 0.9858], ["Ca", 0.2294, 0.0205, 0.4627], ["Ca", 0.2167, 0.3915, 0.6964], ["Ca", 0.3771, 0.5827, 0.8468], ["Ca", 0.7808, 0.6694, 0.5115], ["Hf", 0.6082, 0.8826, 0.8637], ["Ca", 0.0003, 0.2441, 0.452], ["O", 0.3621, 0.2847, 0.734], ["O", 0.9543, 0.6573, 0.7857], ["O", 0.9858, 0.4836, 0.8939], ["O", 0.3357, 0.4873, 0.7933], ["Ca", 0.1322, 0.0975, 0.9174], ["O", 0.7727, 0.9695, 0.9597], ["O", 0.1374, 0.6116, 0.9913], ["Ca", 0.5359, 0.5366, 0.4939], ["Ca", 0.1269, 0.6334, 0.4777], ["O", 0.2216, 0.2519, 0.4376], ["O", 0.0465, 0.8165, 0.7016], ["O", 0.1995, 0.2623, 0.5731], ["O", 0.1195, 0.6198, 0.4108], ["O", 0.1879, 0.643, 0.5754], ["O", 0.2214, 0.7838, 0.7805], ["O", 0.372, 0.391, 0.4094], ["O", 0.2728, 0.4658, 0.9587], ["O", 0.5473, 0.8948, 0.8106], ["O", 0.2301, 0.4962, 0.8793], ["Ca", 0.7421, 0.112, 0.6443], ["O", 0.878, 0.6157, 0.6834], ["Ca", 0.4089, 0.6279, 0.6395], ["O", 0.2276, 0.2708, 0.8198], ["O", 0.6081, 0.1293, 0.415], ["O", 0.7497, 0.2733, 0.9017], ["O", 0.7833, 0.2775, 0.4394], ["O", 0.5438, 0.3076, 0.8046], ["Ca", 0.2146, 0.1243, 0.7515], ["O", 0.4016, 0.8074, 0.6043], ["O", 0.0363, 0.4372, 0.5689], ["O", 0.6098, 0.6528, 0.6355], ["Ca", 0.7167, 0.3695, 0.774], ["O", 0.2401, 0.9801, 0.8733], ["O", 0.7259, 0.4887, 0.4962], ["O", 0.0883, 0.4756, 0.6502], ["O", 0.3134, 0.3116, 0.646], ["O", 0.1507, 0.4182, 0.4927], ["O", 0.5667, 0.5244, 0.4311], ["Hf", 0.0679, 0.6446, 0.6719], ["O", 0.8859, 0.4036, 0.7381], ["Ca", 0.3411, 0.8893, 0.8182], ["O", 0.0241, 0.0543, 0.7589], ["O", 0.4172, 0.0949, 0.5764], ["Ca", 0.4938, 0.3288, 0.6758], ["Ca", 0.6262, 0.8308, 0.7523], ["Ca", 0.5633, 0.8568, 0.6563], ["Ca", 0.1571, 0.5872, 0.7814], ["Ca", 0.4678, 0.066, 0.7211], ["O", 0.9172, 0.2734, 0.5194], ["O", 0.0567, 0.0619, 0.4288], ["O", 0.2566, 0.9789, 0.9582], ["O", 0.5403, 0.7245, 0.5197], ["O", 0.475, 0.2445, 0.8873], ["O", 0.2672, 0.018, 0.7043], ["O", 0.9977, 0.2467, 0.8822], ["O", 0.142, 0.1518, 0.5049], ["Ca", 0.1967, 0.823, 0.614], ["Ca", 0.8356, 0.1929, 0.8476], ["O", 0.699, 0.0409, 0.8569], ["O", 0.9697, 0.4393, 0.4298], ["O", 0.6516, 0.3225, 0.5632], ["Hf", 0.6461, 0.5781, 0.6885], ["O", 0.6831, 0.7554, 0.6971], ["Ca", 0.0073, 0.2841, 0.7669], ["Ca", 0.8078, 0.7866, 0.9415], ["Hf", 0.3769, 0.3174, 0.7877], ["O", 0.3821, 0.103, 0.793], ["O", 0.7744, 0.409, 0.8322], ["O", 0.6531, 0.0771, 0.7473], ["O", 0.2364, 0.6985, 0.6644], ["O", 0.4792, 0.5292, 0.6915], ["Ca", 0.4789, 0.9188, 0.5567], ["Ca", 0.8493, 0.3542, 0.5764], ["Ca", 0.073, 0.0321, 0.6873], ["O", 0.9992, 0.7479, 0.9515], ["O", 0.0826, 0.5591, 0.7241], ["Ca", 0.7947, 0.7241, 0.6216], ["O", 0.7978, 0.4734, 0.9565], ["Ca", 0.618, 0.1264, 0.9172], ["O", 0.4298, 0.965, 0.4363], ["Ca", 0.5556, 0.6526, 0.9157], ["Ca", 0.7201, 0.2949, 0.5029], ["Ca", 0.3536, 0.1062, 0.6376], ["O", 0.9756, 0.2818, 0.9616], ["Ca", 0.2819, 0.8202, 0.7166], ["O", 0.426, 0.5024, 0.586], ["Ca", 0.0259, 0.8477, 0.7671], ["Hf", 0.1269, 0.3616, 0.8597], ["O", 0.4483, 0.7562, 0.8687], ["O", 0.3198, 0.9065, 0.5179], ["Ca", 0.771, 0.4933, 0.4368], ["O", 0.5371, 0.13, 0.6648], ["O", 0.3331, 0.5766, 0.4777], ["O", 0.4626, 0.2989, 0.962], ["O", 0.8211, 0.5836, 0.5772]]}, "definitions": "The barrier for holes is the channel's valence edge less the insulator's, and that for electrons is the insulator's conduction edge less the channel's. By our own rule, the glass's valence edge passes over one filled level for every 20 anions, which in oxides usually puts it 0.2 to 0.7 eV under the highest, and with nitrogen can put it further. Its conduction edge passes over up to as many empty levels that are spread over fewer than ten atoms.", "run_times": ["r²SCAN and HSE06 on the channel's crystal in our DFT code (8 atoms): 227 s on 16 vCPUs (AMD EPYC).", "melt, quench and vibrations of the glass with PET-MAD, 6 runs (110 atoms): 959 to 2,317 s each on 4 vCPUs (AMD EPYC, Intel Xeon).", "r²SCAN relaxation of the glass in our DFT code, 6 runs (110 atoms): 158 to 1,323 s each on 16 vCPUs (AMD EPYC, Intel Xeon).", "levels of the glass in our DFT code, once with HSE06 and twice with dielectric-dependent PBE0, 6 runs (110 atoms): 441 to 880 s each on 16 vCPUs (AMD EPYC, Intel Xeon).", "melt and quench of the insulator on the channel with PET-MAD, 10 runs (236 atoms): 836 to 1,448 s each on 16 vCPUs (AMD EPYC, Intel Xeon).", "r²SCAN relaxation of the stack in our DFT code, 10 runs (236 atoms): 307 to 1,165 s each on 16 vCPUs (AMD EPYC, Intel Xeon)."]}